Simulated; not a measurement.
{"formula": "C15H8BrNS2", "space_group": "P-1", "property": "spin–orbit splittings at the band edges", "method": {"name": "r²SCAN with spin–orbit coupling", "program": "dft", "known_error": "In our tests on 11 semiconductors with no atom heavier than tellurium, r²SCAN's split-off energies were typically 5% under the measured ones (in Carrier and Wei, arXiv:cond-mat/0403409), while its gaps are usually too narrow, and its spin splittings have had only one test against measurement (Sakano et al., arXiv:1205.3005)."}, "notes": ["The bands, and so the gap, were made self-consistent with spin–orbit coupling, with no atom moved.", "The crystal has an inversion, which with time reversal keeps every level twofold, so no band's spins are split.", "Coordinates of k are in the reciprocal axes of the conventional cell.", "The remaining notes are on the crystal's structure and ground state.", "In a crystal of molecules, the gap in r²SCAN+rVV10 was typically 35 to 45% narrower than by G₀W₀ in our tests."], "values": {"r²SCAN_gap_without_the_coupling_eV": 2.24, "r²SCAN_gap_with_the_coupling_eV": 2.24, "valence_top_at": "near k = (0.25, 0, −0.42)", "conduction_bottom_at": "zone-boundary point k = (0.5, 0, −0.5)", "valence_spin_splitting_meV": 0, "valence_spin_splitting_coefficient_α_eV_Å": 0, "conduction_spin_splitting_meV": 0, "conduction_spin_splitting_coefficient_α_eV_Å": 0}, "structure": {"cell": {"a": 6.865, "b": 6.936, "c": 13.515, "alpha": 88.35, "beta": 89.91, "gamma": 79.36}, "sites": [["C", "2i", 0.0044, 0.2562, 0.1798], ["C", "2i", 0.019, 0.2482, 0.5662], ["C", "2i", 0.0281, 0.7424, 0.004], ["C", "2i", 0.0551, 0.2366, 0.6671], ["C", "2i", 0.0893, 0.2217, 0.0862], ["C", "2i", 0.1041, 0.7196, 0.2677], ["C", "2i", 0.1056, 0.7196, 0.1619], ["C", "2i", 0.1205, 0.2253, 0.2646], ["C", "2i", 0.1746, 0.6971, 0.4707], ["C", "2i", 0.2936, 0.152, 0.0795], ["C", "2i", 0.2954, 0.6628, 0.1243], ["C", "2i", 0.2982, 0.6645, 0.306], ["C", "2i", 0.3227, 0.1573, 0.2555], ["C", "2i", 0.3349, 0.6539, 0.4073], ["C", "2i", 0.4109, 0.1187, 0.1638], ["H", "2i", 0.0549, 0.2553, 0.3366], ["H", "2i", 0.1419, 0.2142, 0.5152], ["H", "2i", 0.1534, 0.6891, 0.8128], ["H", "2i", 0.204, 0.1929, 0.6964], ["H", "2i", 0.2006, 0.6885, 0.5499], ["H", "2i", 0.3588, 0.1262, 0.007], ["H", "2i", 0.4311, 0.9357, 0.8417], ["H", "2i", 0.4849, 0.6144, 0.4359], ["N", "2i", 0.0423, 0.2365, 0.9063], ["S", "2i", 0.288, 0.6645, 0.9983], ["S", "2i", 0.478, 0.6139, 0.2132], ["Br", "2i", 0.4842, 0.1231, 0.3708]], "relaxed_in": "r²SCAN+rVV10", "starting_structure": "a measured one from the Crystallography Open Database"}, "ground_state": {"method": "r²SCAN+rVV10", "program": "dft", "energy_above_hull_meV_per_atom": 254, "magnetic_order": "none"}, "notes_on_the_results": {"notes": ["Without the coupling, neither edge is a threefold level that lies clear of the other bands, so no split-off energy is given."]}, "run_times": {"this_property": ["r²SCAN single point, 2 runs (54 atoms): 24 s (18 k-points) and 26 s (72 k-points) on 16 vCPUs (Intel Xeon).", "r²SCAN single point with band energies, 3 runs (54 atoms, 18 k-points): from 13 s (bands at 15 k-points) to 30 s (bands at 69 k-points) on 16 vCPUs (Intel Xeon), summing to 71 s.", "r²SCAN+SOC single point with band energies (54 atoms, 18 k-points, with a search for the band edges over many further k-points): 47 s on 16 vCPUs (Intel Xeon).", "Together these used 45 vCPU-minutes."]}}